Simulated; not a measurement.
{"formula": "Ca3Ni4Cu2", "space_group": "C2/m", "property": "Bader charges", "method": {"name": "r²SCAN, with Bader's analysis of the density", "program": "our DFT code", "known_error": "In our tests on over 100 crystals, our DFT code's and VASP's mean charges of an element differed by 0.01 e in the median, and by about 0.3 e at most, in perchlorates, where our DFT code's match a calculation with all the electrons."}, "notes": ["Sites are numbered by element in the order of the structure's list, and are given only where an element's atoms differ by 0.05 e or more.", "A Bader charge is not an oxidation state: in a salt it's usually smaller, and in an alloy it also counts how the atoms share the space.", "Our own script averages the atoms' charges, and gives any maximum of the density on a bond between two like atoms of a non-metal or metalloid to those atoms.", "Electrons between the atoms, as in an electride, count as an atom's unless the density has a maximum there."], "structure": {"cell": {"a": 9.946, "b": 4.09, "c": 7.953, "beta": 102.63}, "sites": [["Ca", "2a", 0, 0, 0], ["Ca", "4i", 0.3753, 0, 0.624], ["Ni", "4i", 0.0851, 0, 0.6331], ["Ni", "4i", 0.2469, 0, 0.9182], ["Cu", "4i", 0.3224, 0, 0.2278]], "relaxed_in": "r²SCAN", "starting_structure": "a calculated one from the Alexandria database"}, "values": {"mean_charges_e": {"Ca": 1.31, "Ni": -0.72, "Cu": -0.54}, "charges_of_unlike_sites_e": {"Ni1": -0.85, "Ni2": -0.58}, "mean_basin_volumes_Å3": {"Ca": 14.4, "Ni": 19.1, "Cu": 19.2}}, "ground_state": {"method": "r²SCAN", "program": "our DFT code", "energy_above_hull_meV_per_atom": 14, "magnetic_order": "none"}, "run_times": {"this_property": ["Our DFT code, r²SCAN single point with Bader charges (9 atoms, 576 k-points): 18 s on 16 vCPUs (AMD EPYC)."]}}